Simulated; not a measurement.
{"material": "amorphous Ge₃₀Te₃₈Se₃₂", "family": "selector and phase-change alloys", "design": {"base": "Se", "second": "Te", "second_percent": 38, "third": "Ge", "third_percent": 30, "fourth": null, "fourth_percent": 0}, "nominal_atomic_percent": {"Ge": 30.0, "Se": 32.0, "Te": 38.0}, "method": "One cell of this glass, which learned potentials quenched from the melt and DFT then relaxed. One cell's values scatter about the glass's. The melts were cooled under a load, which was chosen to bring six trial glasses near their measured densities. So fast a quench leaves more disorder than a real glass has, and the composition may really crystallise or unmix. VASP then calculated the cells in r²SCAN+rVV10 at one k-point, without spin. A learned potential proposes how the ions follow a strain or a field, and directions in which it slides are pinned. That can leave one cell's modulus a fifth too high. The moduli are Voigt's averages, an upper bound. Neighbours are counted within 0.4 Å of the sum of their covalent radii but not across four-membered rings, and their means are over the atoms. The mean bond length averages each kind of bond's median. The formation energy is from the elements' crystals and molecules, with no correction. The electrons' responses are plain r²SCAN's. The spectrum is of independent electrons on a finer mesh, with the empty bands raised by HSE06's shift. Tauc's line is fitted where α is 100,000 to 400,000 per cm. The index is at 1550 nm, from that spectrum alone. The index leaves out the defects' absorption, below the Tauc gap or under 0.25 eV in r²SCAN. A nearly gapless cell's index can be a fifth from the others'.", "check_against_measurements": {"summary": "Against measurements on chalcogenide films and glasses, this method's mean error, and its root-mean-square error in a change, were: density 3% low and 4% (32 cases, and 1 with no value); Young's modulus 14% low and 20% (32 cases); index 7% high and 11% (18 cases); dielectric constant κ 4% high and 24% (8 cases, and 2 with no value); Tauc gap 22% low and 29% (27 cases). Over amorphous materials of all sorts, they were 1% high and 2% for 50 bond lengths, and 1% high and 13% for 53 coordination numbers. Between like materials the Tauc gap did no better than predicting no change. There were too few cases to judge dielectric constant κ. No formation energy or thermal conductivity was compared.", "properties": {"density": {"bar": "met", "least_change_taken_as_resolved": "10%"}, "Young's modulus": {"bar": "missed, with an error in a change of 20%, against a bar of 13% and 44% for predicting no change", "least_change_taken_as_resolved": "22%"}, "refractive index": {"bar": "missed, with an error in a change of 11%, against a bar of 3.5% and 22% for predicting no change", "least_change_taken_as_resolved": "13%"}, "mean bond length": {"bar": "missed, with an error in a change of 2.7% among films, against a bar of 2% and 22% for predicting no change", "least_change_taken_as_resolved": "4%"}, "mean coordination number": {"bar": "missed, with an error in a change of 13% (15% among films), against a bar of 10% and 69% for predicting no change", "least_change_taken_as_resolved": "17%"}}, "failed": {"Tauc gap, between like materials": "an error in a change of 29%, against a bar of 9% and 24% for predicting no change"}}, "atoms_in_the_cell": {"Ge": 30, "Se": 32, "Te": 38}, "density_g_per_cm3": 4.882, "youngs_modulus_gpa": 18.011, "mean_coordination": 2.6, "mean_bond_length_angstrom": 2.536, "formation_energy_ev_per_atom": -0.053, "static_dielectric_constant": 15.764, "refractive_index": 3.227, "tauc_gap_ev": 0.983, "bulk_modulus_gpa": 14.589, "shear_modulus_gpa": 6.958, "electronic_dielectric_constant": 9.61, "hse06_gap_between_levels_at_gamma_ev": 1.252, "failures": [], "structure_from_the_learned_potential": {"cubic_cell_side_angstrom": 14.705, "positions_angstrom": {"Ge": [[14.537, 11.287, 1.379], [0.082, 7.75, 5.02], [11.408, 3.158, 11.334], [4.769, 13.312, 12.482], [5.249, 3.301, 2.091], [6.418, 11.088, 2.927], [4.403, 4.666, 10.356], [12.887, 14.306, 14.446], [8.542, 9.69, 8.385], [10.698, 1.57, 1.893], [0.927, 3.429, 1.686], [11.552, 10.73, 0.402], [5.077, 13.142, 4.808], [2.642, 4.143, 13.46], [5.822, 5.753, 2.596], [2.707, 12.021, 9.805], [9.967, 4.747, 1.559], [12.047, 14.534, 10.885], [0.474, 10.179, 7.7], [6.223, 6.814, 8.74], [12.308, 5.417, 13.044], [3.256, 10.956, 0.224], [12.573, 7.748, 1.703], [7.198, 4.055, 5.486], [7.975, 13.319, 7.667], [13.766, 0.176, 7.011], [3.15, 6.974, 0.108], [11.158, 14.516, 5.297], [1.745, 6.846, 8.189], [8.873, 8.157, 2.048]], "Se": [[4.605, 10.808, 4.428], [7.067, 13.31, 3.493], [12.433, 5.243, 0.695], [2.222, 3.834, 11.17], [14.608, 8.191, 8.832], [6.678, 2.407, 3.924], [2.763, 10.881, 7.694], [2.831, 13.061, 13.887], [9.077, 11.406, 6.805], [13.934, 14.273, 12.309], [12.589, 12.907, 6.426], [14.603, 13.65, 1.243], [10.361, 1.122, 11.907], [11.063, 3.374, 3.399], [2.27, 7.249, 5.903], [4.838, 11.602, 10.808], [1.134, 5.654, 14.598], [13.339, 1.172, 9.24], [13.553, 3.55, 12.255], [12.729, 1.615, 5.437], [8.322, 13.407, 10.059], [10.104, 4.88, 12.294], [13.182, 7.26, 11.813], [0.132, 7.303, 2.716], [14.41, 10.081, 5.442], [7.35, 6.689, 0.964], [8.224, 9.761, 3.66], [4.655, 5.419, 13.784], [12.643, 1.814, 0.493], [6.549, 8.883, 7.49], [2.002, 10.819, 2.255], [8.898, 2.438, 0.696]], "Te": [[2.33, 1.927, 14.646], [10.844, 8.384, 8.391], [3.681, 3.692, 7.917], [2.761, 9.03, 13.236], [10.662, 7.08, 3.592], [4.823, 0.945, 11.353], [7.757, 3.113, 9.784], [6.854, 13.51, 14.022], [2.968, 4.018, 3.516], [3.703, 7.325, 9.855], [10.628, 13.013, 14.237], [5.846, 10.514, 0.435], [9.279, 5.236, 8.647], [3.783, 7.434, 2.569], [0.699, 4.446, 8.626], [12.894, 6.177, 5.952], [11.033, 8.585, 11.225], [6.957, 1.494, 13.14], [3.915, 14.614, 2.928], [1.8, 1.431, 3.775], [0.028, 4.172, 5.965], [0.823, 11.008, 11.229], [10.739, 12.482, 9.947], [9.756, 4.238, 6.005], [9.666, 9.096, 14.429], [8.027, 10.101, 10.938], [12.423, 10.66, 2.879], [10.623, 13.843, 2.854], [11.562, 3.269, 8.748], [5.355, 13.482, 7.381], [6.421, 6.455, 5.04], [9.146, 0.694, 6.693], [6.263, 2.593, 7.525], [13.881, 11.894, 9.194], [1.685, 0.275, 7.027], [13.77, 9.961, 13.996], [2.117, 14.602, 9.712], [7.124, 7.508, 11.212]]}}, "structure_relaxed_by_dft": {"cubic_cell_side_angstrom": 14.812, "positions_angstrom": {"Ge": [[14.737, 11.38, 1.444], [0.036, 7.831, 5.054], [11.458, 3.152, 11.412], [4.74, 13.387, 12.558], [5.341, 3.511, 1.921], [6.545, 11.265, 3.007], [4.38, 4.733, 10.349], [13.15, 14.437, 14.582], [8.548, 9.63, 8.511], [11.019, 1.565, 1.913], [1.014, 3.533, 1.766], [11.762, 10.858, 0.406], [5.228, 13.279, 5.01], [2.623, 4.162, 13.534], [5.908, 5.951, 2.441], [2.721, 12.025, 9.846], [9.86, 4.576, 1.615], [12.196, 14.622, 11.026], [0.481, 10.237, 7.725], [6.152, 6.81, 8.871], [12.28, 5.445, 13.152], [3.296, 11.097, 0.301], [12.639, 7.779, 1.69], [7.328, 4.182, 5.299], [8.109, 13.296, 7.826], [13.83, 0.227, 7.143], [3.09, 7.024, 0.102], [11.247, 14.618, 5.365], [1.705, 6.918, 8.24], [8.998, 8.242, 2.009]], "Se": [[4.786, 10.957, 4.577], [7.184, 13.491, 3.626], [12.29, 5.225, 0.696], [2.229, 3.827, 11.254], [14.656, 8.248, 8.829], [7.18, 2.787, 3.429], [2.793, 10.937, 7.716], [2.793, 13.136, 13.98], [9.15, 11.36, 6.951], [14.129, 14.308, 12.416], [12.691, 13.048, 6.528], [14.773, 13.747, 1.362], [10.513, 1.079, 12.094], [11.236, 3.413, 3.41], [2.231, 7.308, 5.949], [4.819, 11.619, 10.925], [1.072, 5.695, 14.632], [13.479, 1.208, 9.412], [13.613, 3.658, 12.255], [12.781, 1.658, 5.566], [8.45, 13.43, 10.218], [10.123, 4.912, 12.252], [13.107, 7.428, 12.105], [0.057, 7.293, 2.758], [14.506, 10.182, 5.467], [7.392, 6.947, 0.806], [8.385, 9.9, 3.609], [4.608, 5.505, 13.845], [12.999, 1.836, 0.564], [6.564, 8.845, 7.577], [2.075, 10.894, 2.354], [9.338, 2.291, 0.489]], "Te": [[2.388, 1.992, 0.032], [10.711, 8.126, 8.592], [3.559, 3.803, 7.909], [2.868, 9.145, 13.402], [10.739, 7.118, 3.598], [4.82, 0.864, 11.282], [7.484, 2.684, 9.524], [6.844, 13.692, 14.064], [3.1, 4.167, 3.569], [3.63, 7.424, 9.933], [10.862, 13.174, 14.402], [5.891, 10.72, 0.521], [9.096, 4.952, 8.753], [3.759, 7.491, 2.55], [0.585, 4.563, 8.702], [12.92, 6.307, 6.0], [10.913, 8.59, 11.432], [6.862, 1.577, 13.089], [4.128, 0.042, 3.2], [1.904, 1.576, 3.862], [14.753, 4.285, 6.038], [0.839, 10.996, 11.258], [10.857, 12.537, 10.146], [9.816, 4.163, 6.088], [9.767, 9.353, 14.544], [7.965, 10.098, 11.045], [12.632, 10.653, 2.897], [10.795, 13.949, 2.894], [11.497, 3.104, 8.826], [5.481, 13.54, 7.605], [6.58, 6.609, 4.888], [9.156, 0.566, 6.738], [6.04, 2.645, 7.118], [13.985, 11.9, 9.261], [1.65, 0.384, 7.123], [14.016, 10.061, 14.144], [2.09, 14.602, 9.782], [7.081, 7.5, 11.339]]}}, "run_times": ["melt and quench on a learned NEP in LAMMPS, and an anneal on PET-MAD-S 1.6, 6 runs (100 atoms): 815 to 905 s each on 4 vCPUs (AMD EPYC).", "r²SCAN+rVV10 relaxation in VASP, 6 runs (100 atoms): 777 to 1,235 s each on 16 vCPUs (AMD EPYC).", "r²SCAN response to a field in VASP, 4 runs (100 atoms): 1,631 to 3,390 s each on 16 vCPUs (AMD EPYC, Intel Xeon).", "r²SCAN+rVV10 force constants in VASP, 4 runs (100 atoms): 535 to 868 s each on 16 vCPUs (AMD EPYC, Intel Xeon).", "r²SCAN+rVV10 elastic constants in VASP, 6 runs (100 atoms): 760 to 1,572 s each on 16 vCPUs (AMD EPYC, Intel Xeon).", "HSE06 levels in VASP, 4 runs (100 atoms): 159 to 241 s each on 16 vCPUs (AMD EPYC, Intel Xeon).", "r²SCAN optical spectrum in VASP, 4 runs (100 atoms): 416 to 957 s each on 16 vCPUs (AMD EPYC)."]}